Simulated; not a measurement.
{"step": "Mo(NH2)(PF3)3* → Mo(NH2)(PF3)2* + PF3*", "face": "β-Mo₂N(001)", "about": "Part of a network of reactions for the thermal atomic layer deposition of Mo2N on itself. The slab was cut from the crystal at rev-vdW-DF2's lattice (a = 4.244, c = 7.987 Å), and is 10.3 Å thick, with its lowest 67% of atoms held and Mo and N outermost. In rev-vdW-DF2 it had the lowest surface energy of 12 endings with the film's own formula, of 8 low-index faces that aren't polar, each in its smallest cell. In rev-vdW-DF2's tests of this slab with Cl, CO and an adatom, a finer k-mesh than the energies' moved an energy of adsorption by up to 0.03 eV (1.3%), a wider cell (where the site was the same) by 0.01 eV (0.4%), and more held layers by 0.01 eV (0.6%), where the percentages are of those energies' mean size. In rev-vdW-DF2 3.5% of the bulk crystal's phonon modes are imaginary, down to 125i cm⁻¹, so it may distort, though this slab didn't. By that functional's static energies this ending would take up more N wherever the film is stable, so a lone fragment here binds to a face that would probably be partly covered. Vibrations are taken on a rigid slab, so by the reduced mass the stretch of a bond to one of its N, other than H's, can be a quarter or more too low. The film is taken to be this form of the crystal, though it may grow in another, or be amorphous.", "method": "Plane-wave PAW DFT in our DFT code. rev-vdW-DF2 made the structures and vibrations, from starts that learned potentials proposed, and r²SCAN+rVV10, optB88-vdW and RPBE are single points on those structures. optB88-vdW is close kin to rev-vdW-DF2, so their agreement shows little, and RPBE has no dispersion, so it binds large fragments too weakly. A star marks what is adsorbed. Each fragment is alone in its cell on a clean face, where a film that grows is crowded and rough. Energies are electronic, with no zero-point energy unless they say so. The slab is Mo108N54, with its lowest 108 atoms held, in a cell of 1.62 nm² by 27.5 Å, with a dipole correction. Its k-mesh is 2×2 shifted for structures and 2×2 shifted for energies, which are extrapolated from a Gaussian smearing of 0.2 eV. Each energy had a search for lower electronic states. rev-vdW-DF2's also tested for a magnet, and the other methods have spin only where it found one. Wavenumbers are with the slab held still, so by the reduced mass the stretch of a bond to one of its atoms is too low, by up to about half where that atom is much the lighter. Reactants and products are each at their lowest found, and apart, from runs that aren't among those timed here. Atoms count as bonded within 1.22 times the sum of their covalent radii plus 0.1 Å, and hollows of different stacking aren't told apart.", "search": "The learned potential PET-MAD began 18 scans and 40 guesses with the bonds half made, and refined the lowest, which it also tried at 24 other places. Another learned potential climbed from 32 copies of the lowest tops. DFT tried 2 of the lowest paths, and a lower one may exist. Moves between sites and conformers are taken to be faster than the step. One calculator jumped between all these structures, which is the likely cause of any warning on its trajectory's energy.", "known_errors": ["Against 15 barriers of small molecules on Ru, Rh, Ir and NiAl, derived from measurements (three are those of functionals that match molecular beams, one of them RPBE), the mean absolute error was 0.41 eV (46% of the mean size) in rev-vdW-DF2, 0.50 (55%) in r²SCAN+rVV10, 0.35 (39%) in optB88-vdW and 0.16 (18%) in RPBE. On average rev-vdW-DF2 put the 7 from the gas 0.56 eV (77%) too low, the 5 splittings on the surface 0.29 eV (31%) too low and the 3 recombinations 0.28 eV (22%) too high. In rev-vdW-DF2, 29 differences between them of over 0.2 eV (0.87 on average) were 58% off, and 86% had the right sign. So rev-vdW-DF2 missed our pass mark (0.2 eV and 25%, with differences under 50% off and 85% right in sign). RPBE met it. Trends between faces are barely tested. No measured case had a halogen, a precursor or a large ligand, or was on Mo or a silicide.", "In all 26 whole reactions that were checked against tabulated enthalpies (of metal halides, carbonyls and RuO₄), all four methods put the way from the gaseous precursor to the film too far uphill, by a mean 1.6 to 1.9 eV a molecule (47% to 57% of the mean size). Their spread doesn't show this error, and how it's shared among the steps is unknown.", "A random 162 steps were searched again on PET-MAD alone, about three times as hard and from another seed. In rev-vdW-DF2 its top was over 0.1 eV lower (about 14% of a typical barrier) in 24, and that much higher in 11. Only 10 of the lower ones were converged saddles that lead to the products, and those were at most 0.5 eV lower.", "As a test of the program alone, VASP made r²SCAN+rVV10 single points on the same structures for 1099 steps of smaller fragments without spin. Its barriers differed from our DFT code's by a mean 0.004 eV (0.6% of their mean size), and by at most 0.03."], "outcome": "The top is a saddle that was converged on DFT's forces, with a negative curvature along its mode. DFT relaxations from its two sides gave the structures before and after it. Those could stop at 0.05 eV/Å, so either may be a shelf and no true minimum.", "top_above_the_reactants_eV": {"r²SCAN+rVV10": 0.94, "optB88-vdW": 0.94, "RPBE": 1.35}, "reaction_energy_eV": {"rev-vdW-DF2": 0.29, "r²SCAN+rVV10": 0.19, "optB88-vdW": 0.27, "RPBE": 0.57, "range": "0.38 eV, 115% of their mean size (0.10 eV without RPBE)", "signs": "agree"}, "rates": {"about": "By transition-state theory, at kT/h over the highest in free energy of the top and the two sides, with no tunnelling, diffusion or count of equivalent paths. Where two fragments meet, a constant is per site, and is to be multiplied by both coverages. The adsorbate's atoms vibrate harmonically on a rigid slab, with imaginary modes and those under 50 cm⁻¹ raised to that, which understates the entropy of what is loosely bound.", "°C": [200, 300, 400], "forward": {"rev-vdW-DF2_zero_point_change_to_the_top_eV": -0.04, "rev-vdW-DF2_prefactor_over_the_top_at_300_°C_per_s": "6.9e+11", "log10_rate_constant_per_s": {"rev-vdW-DF2": [1.4, 3.3, 4.6], "r²SCAN+rVV10": [2.3, 4.0, 5.2], "optB88-vdW": [2.3, 4.0, 5.2], "RPBE": [-2.2, 0.3, 2.1], "range": [4.5, 3.7, 3.1], "range_without_RPBE": [0.9, 0.7, 0.6]}}, "backward": {"rev-vdW-DF2_zero_point_change_to_the_top_eV": -0.03, "rev-vdW-DF2_prefactor_over_the_top_at_300_°C_per_s": "2.3e+12", "log10_rate_constant_per_s": {"rev-vdW-DF2": [4.8, 6.2, 7.1], "r²SCAN+rVV10": [4.6, 6.0, 6.9], "optB88-vdW": [5.5, 6.7, 7.6], "RPBE": [4.2, 5.7, 6.7], "range": [1.3, 1.0, 0.9], "range_without_RPBE": [0.9, 0.7, 0.7]}}}, "in_rev-vdW-DF2": {"apart": {"Mo(NH2)(PF3)3*": "Mo to 4 Mo; F to 1 Mo (×2); P to 1 Mo; N to 1 Mo", "Mo(NH2)(PF3)2*": "Mo to 3 Mo and 1 N; F to 1 Mo (×3); N to 1 Mo", "PF3*": "F to 1 Mo; P to 2 Mo"}, "along_the_path": {"before": {"eV_against_the_top_on_the_structures_mesh": -0.44, "parting_Mo1–P11_Å": 2.35, "bonded": "Mo to 3 Mo and 1 N; F to 1 Mo (×2); N to 1 Mo"}, "top": {"eV_against_the_top_on_the_structures_mesh": 0.0, "parting_Mo1–P11_Å": 2.62, "bonded": "Mo to 3 Mo and 1 N; F to 1 Mo (×4); P to 1 Mo; N to 1 Mo"}, "after": {"eV_against_the_top_on_the_structures_mesh": -2.59, "parting_Mo1–P11_Å": 3.98, "bonded": "Mo to 3 Mo and 1 N; F to 1 Mo (×5); P to 4 Mo; N to 1 Mo"}}, "at_the_top": {"bonds_to_the_slab_Å": {"Mo1–N(s)": [2.33], "Mo1–Mo(s)": [2.42, 3.16, 3.18], "F2–Mo(s)": [2.29], "F5–Mo(s)": [2.42], "F9–Mo(s)": [2.29], "P11–Mo(s)": [2.64], "F12–Mo(s)": [2.37], "N14–Mo(s)": [2.18]}, "own_bonds_Å": {"Mo1–P3": 2.27, "F2–P3": 1.7, "P3–F4": 1.59, "P3–F5": 1.69, "Mo1–P7": 2.29, "F6–P7": 1.59, "P7–F8": 1.6, "P7–F9": 1.72, "Mo1–P11": 2.62, "F10–P11": 1.62, "P11–F12": 1.68, "P11–F13": 1.65, "Mo1–N14": 2.23}, "bader_charge_e": -1.33, "bader_charges_e": {"Mo1": 0.71, "F2": -0.79, "P3": 1.8, "F4": -0.78, "F5": -0.8, "F6": -0.79, "P7": 1.97, "F8": -0.79, "F9": -0.8, "F10": -0.79, "P11": 1.82, "F12": -0.8, "F13": -0.8, "N14": -1.19}, "work_function_eV": {"clean": 4.16, "with_it": 4.65}, "d_band_centre_of_the_bonded_atoms_when_clean_eV": -0.32, "largest_move_of_a_slab_atom_Å": 0.19, "wavenumbers_cm-1": "49i 21 57 64 71 90 91 100 113 119 123 144 151 171 182 200 209 221 237 250 261 278 298 323 330 353 361 373 385 446 452 462 480 494 525 552 571 612 629 692 742 759 775 805 819 1528 3362 3436", "structure_Å": "Mo1 0.00 0.00 1.82; F2 -2.02 -2.86 2.01; P3 -1.83 -1.22 2.38; F4 -2.21 -1.49 3.90; F5 -3.45 -0.93 2.00; F6 0.56 -2.75 3.84; P7 1.18 -1.64 2.89; F8 2.47 -1.30 3.77; F9 2.02 -2.86 2.03; F10 -1.29 2.15 3.82; P11 -1.49 2.12 2.21; F12 -0.37 3.36 1.97; F13 -2.83 3.06 2.41; N14 1.81 1.28 1.98; H15 2.56 0.93 2.58; H16 1.64 2.25 2.28; Mo(s) -0.02 -1.07 -0.35; N(s) 0.05 1.25 -0.15; Mo(s) -2.11 1.22 -0.20; Mo(s) 2.20 1.15 -0.16; Mo(s) -2.13 -3.10 -0.27; Mo(s) -4.17 -0.97 -0.31; Mo(s) 2.20 -3.08 -0.25; Mo(s) -0.01 3.34 -0.37"}}, "notes": ["Whatever has over nine atoms other than H is in a wider cell than the rest. Each energy is taken against its own cell's clean slab.", "Past the top further bonds part, to give Mo(NH2)(PF3)2* + PF* + 2 F*, so the path doesn't end at the equation's products, and any backward rate follows only from detailed balance."], "run_times": ["a search for a fragment's poses with the learned potential PET-MAD (178 atoms): 2,503 s on 16 vCPUs (Intel Xeon).", "a search for a step's saddles with the learned potential PET-MAD (178 atoms): 4,176 s on 16 vCPUs (AMD EPYC).", "rev-vdW-DF2 search for a saddle and its ends in our DFT code, with the learned potential PET-MAD choosing the steps, 2 runs (178 atoms): 2,191 to 27,140 s each on 16 vCPUs (Intel Xeon).", "rev-vdW-DF2 relaxation of a slab in our DFT code (162 atoms): 446 s on 16 vCPUs (Intel Xeon).", "rev-vdW-DF2 single point on a slab in our DFT code, with a search for lower electronic states, 3 runs (162 to 178 atoms): 73 to 807 s each on 16 vCPUs (AMD EPYC, Intel Xeon).", "r²SCAN+rVV10 single point on a slab in our DFT code, with a search for lower electronic states, 2 runs (162 to 178 atoms): 229 to 432 s each on 16 vCPUs (AMD EPYC, Intel Xeon).", "optB88-vdW single point on a slab in our DFT code, with a search for lower electronic states, 2 runs (162 to 178 atoms): 88 to 198 s each on 16 vCPUs (Intel Xeon).", "RPBE single point on a slab in our DFT code, with a search for lower electronic states, 2 runs (162 to 178 atoms): 68 to 94 s each on 16 vCPUs (AMD EPYC, Intel Xeon).", "searches for saddles and their ends with a learned potential, and not DFT (178 atoms): 32 s on one shared H100.", "rev-vdW-DF2 force constants of an adsorbate by finite differences in our DFT code, 3 runs (178 atoms): 1,467 to 5,080 s each on 16 vCPUs (AMD EPYC, Intel Xeon)."]}